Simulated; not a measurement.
{"formula": "C4H12N2NiO6S2", "space_group": "P2_1/c", "property": "phonon spectrum", "method": {"name": "harmonic phonons by finite displacements in r²SCAN+rVV10", "program": "The DFT code for the forces and phonopy 4.13 for the interpolation, with our own scripts for the force constants and sums", "known_error": "In our tests of r²SCAN on magnetic insulators, mostly with a U, the highest optical frequency at Γ, without any longitudinal shift, was typically 1% from the measured one and at worst 35% (17 crystals), and the entropy, which lacks the spins' part, up to 22% too low (4)."}, "notes": ["The force constants are from frozen waves at 8 distinct wavevectors, on a superlattice that is at least 10 Å across.", "The LO–TO splitting is from Born charges and ε∞ found by perturbation theory with PBEsol+U, on the crystal as relaxed in PBEsol+U, with a U of 6.2 eV on Ni, so the longitudinal modes and the highest frequency are less sure than the rest.", "The optical frequencies at Γ are without the shift of the longitudinal modes.", "The sums over the modes are given whether or not the crystal survives to each temperature, and leave out anharmonicity, thermal expansion and the spins' part.", "An instability between the calculated wavevectors could be missed, as could a weak one to a uniform strain.", "The Debye temperature is that of a Debye spectrum with the same mean frequency, and can lie far from the usual one, which rests on the sound waves.", "The dispersion's lines are in the reciprocal axes of the conventional cell, and run from Γ up to the wave that doubles the primitive cell. A point with * is interpolated, which is least sure for the lowest branches, and can make a real mode imaginary. At ζ = 0 the longitudinal modes have their shift for that direction. Only the lowest and the highest modes are listed, and … stands for the rest.", "Wavevectors q are in the reciprocal axes of the conventional cell.", "The remaining notes are on the crystal's structure and ground state.", "Without a U, the gap in r²SCAN+rVV10 of a compound with moments on an open d shell can be several times too narrow.", "r²SCAN+rVV10 can choose the wrong magnetic order, or give one to a crystal that really has none."], "caution": "Some of these results are doubtful; see the notes after them.", "values": {"has_imaginary_modes": false, "highest_frequency_cm-1": 3498, "optical_frequencies_at_gamma_cm-1": [62, 68, 76, 87, 89, 106, 111, 112, 118, 124, 126, 136, 138, 141, 156, 159, 162, 172, 181, 182, 187, 193, 194, 194, 205, 206, 212, 227, 234, 240, 244, 257, 262, 274, 275, 317, 319, 320, 325, 342, 342, 356, 367, 380, 386, 407, 418, 466, 467, 474, 478, 509, 511, 511, 512, 537, 538, 542, 543, 563, 564, 565, 573, 642, 649, 667, 669, 747, 748, 755, 756, 862, 866, 866, 868, 950, 951, 956, 958, 984, 986, 987, 992, 1038, 1040, 1044, 1048, 1078, 1079, 1079, 1079, 1104, 1106, 1109, 1111, 1129, 1133, 1141, 1141, 1154, 1155, 1169, 1169, 1203, 1206, 1224, 1247, 1282, 1285, 1285, 1288, 1321, 1322, 1327, 1329, 1347, 1348, 1350, 1350, 1422, 1423, 1423, 1427, 1433, 1434, 1435, 1437, 1475, 1475, 1488, 1488, 1641, 1642, 1645, 1646, 3034, 3034, 3039, 3040, 3077, 3077, 3078, 3078, 3096, 3096, 3097, 3097, 3148, 3148, 3148, 3149, 3425, 3425, 3427, 3430, 3488, 3489, 3491, 3493], "highest_longitudinal_frequency_at_gamma_cm-1": 3498, "frequencies_at_zone_boundary_cm-1": {"q = (0, 1/2, 1/2)": [36, 36, 50, 50, 79, 79, 82, 82, 109, 109, 116, 116, 122, 122, 140, 140, 142, 142, 164, 164, 167, 167, 190, 190, 196, 196, 205, 205, 206, 206, 230, 230, 243, 243, 260, 260, 276, 276, 318, 318, 322, 322, 342, 342, 363, 363, 382, 382, 414, 414, 467, 467, 475, 475, 510, 510, 511, 511, 539, 539, 543, 543, 565, 565, 572, 572, 650, 650, 666, 666, 752, 752, 756, 756, 866, 866, 866, 866, 953, 953, 956, 956, 987, 987, 989, 989, 1043, 1043, 1046, 1046, 1078, 1078, 1078, 1078, 1109, 1109, 1111, 1111, 1126, 1126, 1146, 1146, 1160, 1160, 1162, 1162, 1219, 1219, 1229, 1229, 1283, 1283, 1285, 1285, 1325, 1325, 1325, 1325, 1346, 1346, 1351, 1351, 1422, 1422, 1426, 1426, 1434, 1434, 1435, 1435, 1476, 1476, 1488, 1488, 1642, 1642, 1645, 1645, 3035, 3035, 3039, 3039, 3078, 3078, 3078, 3078, 3096, 3096, 3097, 3097, 3148, 3148, 3148, 3148, 3427, 3427, 3427, 3427, 3488, 3488, 3493, 3493], "q = (0, 0, 1/2)": [37, 37, 42, 42, 60, 60, 91, 91, 105, 105, 120, 120, 127, 127, 137, 137, 144, 144, 162, 162, 171, 171, 185, 185, 199, 199, 200, 200, 209, 209, 233, 233, 248, 248, 260, 260, 276, 276, 317, 317, 323, 323, 342, 342, 363, 363, 383, 383, 413, 413, 466, 466, 476, 476, 511, 511, 511, 511, 538, 538, 544, 544, 563, 563, 570, 570, 646, 646, 670, 670, 748, 748, 756, 756, 864, 864, 867, 867, 952, 952, 957, 957, 984, 984, 991, 991, 1038, 1038, 1047, 1047, 1079, 1079, 1079, 1079, 1105, 1105, 1110, 1110, 1132, 1132, 1141, 1141, 1159, 1159, 1165, 1165, 1215, 1215, 1250, 1250, 1283, 1283, 1286, 1286, 1321, 1321, 1329, 1329, 1347, 1347, 1350, 1350, 1422, 1422, 1426, 1426, 1433, 1433, 1437, 1437, 1475, 1475, 1488, 1488, 1641, 1641, 1646, 1646, 3034, 3034, 3039, 3039, 3077, 3077, 3078, 3078, 3096, 3096, 3097, 3097, 3148, 3148, 3149, 3149, 3425, 3425, 3429, 3429, 3488, 3488, 3495, 3495], "q = (0, 1/2, 0)": [43, 43, 57, 57, 62, 62, 79, 79, 109, 109, 118, 118, 126, 126, 133, 133, 147, 147, 163, 163, 178, 178, 180, 180, 198, 198, 202, 202, 207, 207, 230, 230, 242, 242, 258, 258, 276, 276, 318, 318, 323, 323, 342, 342, 363, 363, 382, 382, 414, 414, 466, 466, 476, 476, 510, 510, 512, 512, 537, 537, 544, 544, 563, 563, 575, 575, 650, 650, 666, 666, 752, 752, 757, 757, 864, 864, 867, 867, 952, 952, 957, 957, 987, 987, 989, 989, 1042, 1042, 1048, 1048, 1078, 1078, 1079, 1079, 1108, 1108, 1112, 1112, 1127, 1127, 1146, 1146, 1160, 1160, 1164, 1164, 1204, 1204, 1235, 1235, 1284, 1284, 1285, 1285, 1324, 1324, 1326, 1326, 1346, 1346, 1351, 1351, 1422, 1422, 1426, 1426, 1434, 1434, 1436, 1436, 1476, 1476, 1488, 1488, 1642, 1642, 1645, 1645, 3035, 3035, 3039, 3039, 3078, 3078, 3078, 3078, 3096, 3096, 3097, 3097, 3148, 3148, 3149, 3149, 3426, 3426, 3429, 3429, 3488, 3488, 3492, 3492], "q = (1/2, 1/2, 0)": [61, 61, 80, 80, 91, 91, 99, 99, 108, 108, 116, 116, 129, 129, 134, 134, 151, 151, 159, 159, 175, 175, 188, 188, 208, 208, 209, 209, 217, 217, 220, 220, 245, 245, 266, 266, 271, 271, 312, 312, 322, 322, 354, 354, 364, 364, 373, 373, 409, 409, 462, 462, 474, 474, 514, 514, 523, 523, 540, 540, 544, 544, 566, 566, 569, 569, 646, 646, 659, 659, 749, 749, 751, 751, 866, 866, 869, 869, 953, 953, 955, 955, 990, 990, 994, 994, 1039, 1039, 1043, 1043, 1074, 1074, 1078, 1078, 1121, 1121, 1131, 1131, 1141, 1141, 1149, 1149, 1160, 1160, 1198, 1198, 1206, 1206, 1212, 1212, 1284, 1284, 1286, 1286, 1323, 1323, 1327, 1327, 1341, 1341, 1344, 1344, 1413, 1413, 1414, 1414, 1423, 1423, 1425, 1425, 1477, 1477, 1490, 1490, 1639, 1639, 1642, 1642, 3034, 3034, 3039, 3039, 3078, 3078, 3078, 3078, 3097, 3097, 3097, 3097, 3148, 3148, 3148, 3148, 3426, 3426, 3428, 3428, 3488, 3488, 3492, 3492], "q = (1/2, 1/2, 1/2)": [70, 70, 73, 73, 89, 89, 100, 100, 111, 111, 116, 116, 127, 127, 132, 132, 156, 156, 158, 158, 173, 173, 192, 192, 206, 206, 209, 209, 217, 217, 219, 219, 246, 246, 266, 266, 270, 270, 311, 311, 322, 322, 353, 353, 366, 366, 372, 372, 409, 409, 463, 463, 474, 474, 515, 515, 523, 523, 540, 540, 544, 544, 567, 567, 568, 568, 646, 646, 659, 659, 749, 749, 751, 751, 867, 867, 868, 868, 954, 954, 954, 954, 990, 990, 993, 993, 1040, 1040, 1042, 1042, 1074, 1074, 1077, 1077, 1122, 1122, 1129, 1129, 1145, 1145, 1148, 1148, 1160, 1160, 1193, 1193, 1207, 1207, 1215, 1215, 1285, 1285, 1285, 1285, 1324, 1324, 1326, 1326, 1342, 1342, 1344, 1344, 1413, 1413, 1414, 1414, 1423, 1423, 1425, 1425, 1477, 1477, 1490, 1490, 1640, 1640, 1641, 1641, 3034, 3034, 3039, 3039, 3078, 3078, 3078, 3078, 3097, 3097, 3097, 3097, 3148, 3148, 3148, 3148, 3427, 3427, 3428, 3428, 3488, 3488, 3492, 3492], "q = (1/2, 0, 0)": [70, 72, 73, 82, 93, 96, 96, 100, 108, 116, 117, 121, 122, 124, 129, 142, 152, 152, 153, 154, 174, 177, 189, 189, 200, 208, 210, 210, 211, 216, 223, 225, 243, 248, 260, 264, 274, 275, 310, 311, 321, 322, 348, 352, 363, 367, 370, 373, 408, 417, 461, 462, 470, 478, 512, 515, 526, 526, 540, 540, 544, 546, 563, 567, 569, 569, 639, 641, 662, 667, 749, 750, 750, 751, 864, 867, 867, 872, 952, 954, 954, 956, 990, 991, 993, 994, 1038, 1040, 1041, 1044, 1074, 1075, 1076, 1078, 1124, 1127, 1129, 1134, 1136, 1140, 1147, 1148, 1160, 1161, 1197, 1198, 1204, 1205, 1216, 1221, 1277, 1283, 1285, 1294, 1319, 1322, 1327, 1331, 1342, 1342, 1342, 1343, 1412, 1413, 1414, 1414, 1422, 1424, 1425, 1426, 1475, 1475, 1490, 1490, 1638, 1640, 1641, 1644, 3034, 3034, 3039, 3039, 3077, 3078, 3078, 3078, 3097, 3097, 3097, 3097, 3148, 3148, 3149, 3149, 3425, 3426, 3428, 3429, 3488, 3489, 3491, 3492], "q = (1/2, 0, 1/2)": [77, 77, 80, 80, 87, 87, 93, 93, 114, 114, 122, 122, 125, 125, 133, 133, 152, 152, 153, 153, 174, 174, 188, 188, 209, 209, 210, 210, 213, 213, 222, 222, 245, 245, 262, 262, 274, 274, 310, 310, 322, 322, 350, 350, 365, 365, 371, 371, 412, 412, 461, 461, 475, 475, 513, 513, 525, 525, 540, 540, 545, 545, 565, 565, 569, 569, 640, 640, 665, 665, 749, 749, 751, 751, 865, 865, 869, 869, 953, 953, 955, 955, 990, 990, 994, 994, 1039, 1039, 1042, 1042, 1075, 1075, 1077, 1077, 1125, 1125, 1135, 1135, 1137, 1137, 1147, 1147, 1160, 1160, 1194, 1194, 1207, 1207, 1218, 1218, 1279, 1279, 1291, 1291, 1320, 1320, 1330, 1330, 1342, 1342, 1343, 1343, 1412, 1412, 1414, 1414, 1423, 1423, 1426, 1426, 1475, 1475, 1490, 1490, 1639, 1639, 1643, 1643, 3034, 3034, 3039, 3039, 3078, 3078, 3078, 3078, 3097, 3097, 3097, 3097, 3148, 3148, 3149, 3149, 3426, 3426, 3429, 3429, 3488, 3488, 3492, 3492]}, "dispersion_cm-1": {"(ζ, 0, 0)": {"ζ = 0": [0, 0, 0, 62, 68, 76, 87, 89, 106, 111, 112, 118, 124, 126, 136, 138, 142, "…", 3427, 3430, 3488, 3489, 3493, 3493], "ζ = 1/4*": [47, 52, 64, 66, 79, 81, 90, 91, 108, 112, 122, 124, 126, 128, 133, "…", 3430, 3488, 3488, 3492, 3493], "ζ = 1/2": [70, 72, 73, 82, 93, 96, 96, 100, 108, 116, 117, 121, 122, 124, 129, "…", 3429, 3488, 3489, 3491, 3492]}, "(0, ζ, 0)": {"ζ = 0": [0, 0, 0, 62, 68, 76, 87, 89, 106, 112, 113, 118, 124, 126, 138, 141, 141, 156, "…", 3430, 3488, 3489, 3491, 3493], "ζ = 1/4*": [24, 32, 36, 57, 70, 71, 80, 88, 108, 109, 116, 120, 121, 127, 134, "…", 3430, 3488, 3489, 3492, 3493], "ζ = 1/2": [43, 43, 57, 57, 62, 62, 79, 79, 109, 109, 118, 118, 126, 126, 133, 133, 147, 147, 163, 163, 178, 178, 180, 180, 198, 198, 202, 202, 207, 207, "…", 3149, 3149, 3426, 3426, 3429, 3429, 3488, 3488, 3492, 3492]}, "(0, 0, ζ)": {"ζ = 0": [0, 0, 0, 62, 68, 78, 87, 89, 106, 111, 112, 118, 124, 127, 136, 138, 143, "…", 3430, 3488, 3489, 3493, 3498], "ζ = 1/4*": [19, 21, 33, 56, 56, 79, 85, 91, 105, 109, 115, 120, 127, 127, 133, "…", 3430, 3488, 3489, 3493, 3497], "ζ = 1/2": [37, 37, 42, 42, 60, 60, 91, 91, 105, 105, 120, 120, 127, 127, 137, 137, 144, 144, 162, 162, 171, 171, 185, 185, 199, 199, 200, 200, 209, 209, "…", 3149, 3149, 3425, 3425, 3429, 3429, 3488, 3488, 3495, 3495]}}, "density_of_states": {"bin_width_cm-1": 200, "percent_of_modes": [15, 14, 11, 5, 7, 12, 10, 7, 2, 0, 0, 0, 0, 0, 0, 10, 0, 5]}, "mean_frequency_cm-1": 1108, "mean_frequency_by_element_cm-1": {"N": 677, "H": 1735, "Ni": 206, "C": 823, "O": 491, "S": 651}, "debye_temperature_of_the_mean_frequency_K": 2126, "widest_gap_cm-1": 1388, "branch_groups": [{"branches": 38, "range_cm-1": [0, 288], "kinetic_energy_percent": {"O": 38, "C": 17, "Ni": 13, "H": 10, "S": 10, "N": 10}}, {"branches": 4, "range_cm-1": [310, 326], "kinetic_energy_percent": {"O": 64, "N": 10}}, {"branches": 6, "range_cm-1": [342, 386], "kinetic_energy_percent": {"O": 29, "H": 26, "N": 26, "C": 16}}, {"branches": 2, "range_cm-1": [407, 418], "kinetic_energy_percent": {"N": 31, "Ni": 23, "C": 16, "H": 15, "O": 15}}, {"branches": 4, "range_cm-1": [461, 478], "kinetic_energy_percent": {"H": 34, "O": 30, "N": 18, "C": 12}}, {"branches": 4, "range_cm-1": [509, 526], "kinetic_energy_percent": {"O": 53, "C": 15, "S": 15, "H": 12}}, {"branches": 4, "range_cm-1": [537, 546], "kinetic_energy_percent": {"O": 71, "S": 14}}, {"branches": 4, "range_cm-1": [563, 575], "kinetic_energy_percent": {"O": 43, "C": 23, "H": 18, "S": 14}}, {"branches": 2, "range_cm-1": [639, 650], "kinetic_energy_percent": {"H": 71, "N": 17}}, {"branches": 2, "range_cm-1": [659, 672], "kinetic_energy_percent": {"H": 70, "N": 19}}, {"branches": 4, "range_cm-1": [747, 758], "kinetic_energy_percent": {"S": 34, "C": 27, "O": 24, "H": 14}}, {"branches": 4, "range_cm-1": [862, 872], "kinetic_energy_percent": {"C": 40, "H": 40, "N": 14}}, {"branches": 4, "range_cm-1": [950, 958], "kinetic_energy_percent": {"H": 58, "C": 34}}, {"branches": 4, "range_cm-1": [984, 994], "kinetic_energy_percent": {"H": 43, "C": 38, "N": 16}}, {"branches": 4, "range_cm-1": [1037, 1051], "kinetic_energy_percent": {"O": 70, "S": 20}}, {"branches": 4, "range_cm-1": [1074, 1080], "kinetic_energy_percent": {"C": 48, "H": 29, "N": 17}}, {"branches": 16, "range_cm-1": [1104, 1253], "kinetic_energy_percent": {"H": 45, "O": 27, "S": 20}}, {"branches": 4, "range_cm-1": [1277, 1294], "kinetic_energy_percent": {"H": 77, "C": 14}}, {"branches": 4, "range_cm-1": [1319, 1332], "kinetic_energy_percent": {"H": 69, "C": 25}}, {"branches": 4, "range_cm-1": [1341, 1351], "kinetic_energy_percent": {"H": 80, "C": 14}}, {"branches": 8, "range_cm-1": [1412, 1438], "kinetic_energy_percent": {"H": 82, "C": 16}}, {"branches": 2, "range_cm-1": [1475, 1477], "kinetic_energy_percent": {"H": 93}}, {"branches": 2, "range_cm-1": [1488, 1490], "kinetic_energy_percent": {"H": 94}}, {"branches": 4, "range_cm-1": [1638, 1646], "kinetic_energy_percent": {"H": 93}}, {"branches": 4, "range_cm-1": [3034, 3040], "kinetic_energy_percent": {"H": 94}}, {"branches": 4, "range_cm-1": [3077, 3079], "kinetic_energy_percent": {"H": 94}}, {"branches": 4, "range_cm-1": [3096, 3097], "kinetic_energy_percent": {"H": 91}}, {"branches": 4, "range_cm-1": [3148, 3149], "kinetic_energy_percent": {"H": 91}}, {"branches": 4, "range_cm-1": [3425, 3430], "kinetic_energy_percent": {"H": 96}}, {"branches": 4, "range_cm-1": [3488, 3498], "kinetic_energy_percent": {"H": 92}}], "zero_point_energy_meV_per_atom": 206.1, "vibrational_free_energy_meV_per_atom": {"50 K": 206, "100 K": 205, "200 K": 200, "298 K": 191, "600 K": 144, "1000 K": 44}, "vibrational_entropy_J_per_K_mol_atoms": {"50 K": 0.9, "100 K": 2.9, "200 K": 6.9, "298 K": 10.4, "600 K": 19.4, "1000 K": 28.5}, "isochoric_heat_capacity_J_per_K_mol_atoms": {"50 K": 1.7, "100 K": 4.2, "200 K": 7.5, "298 K": 10.1, "600 K": 15.8, "1000 K": 19.6}, "isochoric_specific_heat_at_298_K_J_per_g_K": 0.889, "mean_on_site_force_constant_N_per_m": {"N": 794, "H": 245, "Ni": 199, "C": 802, "O": 359, "S": 1163}, "rms_displacement_along_one_axis_at_298_K_Å": {"N": 0.122, "H": 0.19, "Ni": 0.108, "C": 0.127, "O": 0.132, "S": 0.105}, "rms_displacement_along_one_axis_at_0_K_Å": {"N": 0.064, "H": 0.135, "Ni": 0.046, "C": 0.065, "O": 0.067, "S": 0.046}, "rms_displacement_by_axis_at_298_K_Å": {"N": {"a": 0.124, "b": 0.119, "c": 0.122}, "H": {"a": 0.19, "b": 0.186, "c": 0.192}, "Ni": {"a": 0.1, "b": 0.113, "c": 0.109}, "C": {"a": 0.126, "b": 0.117, "c": 0.136}, "O": {"a": 0.125, "b": 0.145, "c": 0.125}, "S": {"a": 0.097, "b": 0.115, "c": 0.104}}}, "structure": {"cell": {"a": 5.024, "b": 8.094, "c": 11.946, "beta": 106.5}, "sites": [["N", "4e", 0.0741, 0.2492, 0.9961], ["H", "4e", 0.0056, 0.263, 0.2752], ["H", "4e", 0.1107, 0.7019, 0.0511], ["H", "4e", 0.1153, 0.1997, 0.5772], ["H", "4e", 0.2798, 0.0555, 0.4361], ["H", "4e", 0.3261, 0.1816, 0.2669], ["H", "4e", 0.4883, 0.2281, 0.4964], ["Ni", "2a", 0, 0, 0], ["C", "4e", 0.228, 0.2418, 0.8188], ["C", "4e", 0.2845, 0.1903, 0.4415], ["O", "4e", 0.24, 0.5646, 0.3893], ["O", "4e", 0.2578, 0.5096, 0.1899], ["O", "4e", 0.3401, 0.546, 0.6467], ["S", "4e", 0.354, 0.0394, 0.8122]], "relaxed_in": "r²SCAN+rVV10", "starting_structure": "a measured one from the Crystallography Open Database"}, "ground_state": {"method": "r²SCAN+rVV10", "program": "dft", "energy_above_hull_meV_per_atom": 166, "magnetic_order": "ferromagnetic", "kind_of_order_is_decided_in_this_method": false}, "notes_on_the_results": {"notes": ["The zone's boundary is listed only where a wave doubles the cell. The softest mode there has 30% of its kinetic energy on O, 21% on Ni, 20% on S and 15% on C.", "The displacements are rough, since they rest on long waves that slide layers, chains or molecules past one another.", "The forces are those of its calculated ferromagnetic order at 0 K.", "The remaining notes are on the crystal's structure and ground state.", "The magnetic order is undecided, since the lowest states are too close to rank with confidence."]}, "run_times": {"this_property": ["r²SCAN+rVV10 single point, 376 runs (spin-polarised): from 35 s (54 atoms, 48 k-points) to 5.6 min (108 atoms, 24 k-points) on 16 vCPUs (Intel Xeon), summing to 11 h.", "PBEsol+U single point (54 atoms, 24 k-points, spin-polarised): 15 s on 16 vCPUs (Intel Xeon).", "PBEsol+U relaxation, 2 runs (54 atoms, spin-polarised): 34 s (72 k-points, 2 steps) and 51 s (24 k-points, 12 steps) on 16 vCPUs (Intel Xeon).", "PBEsol+U single point with band energies, 3 runs (54 atoms, 72 k-points, spin-polarised): from 29 s (bands at 10 k-points) to 58 s (bands at 54 k-points) on 16 vCPUs (Intel Xeon), summing to 2.2 min.", "PBEsol+U DFPT permittivity and Born charges with their ground state (54 atoms, 24 k-points, further k-points of its own for the field's response, spin-polarised): 1.8 min on 16 vCPUs (Intel Xeon).", "phonopy, phonon spectrum and thermal properties from given force constants (54 atoms): 21 s on 4 vCPUs (AMD EPYC).", "phonopy, phonon density of states from given force constants (54 atoms): 7 s on 4 vCPUs (AMD EPYC).", "phonopy, phonon dispersion from given force constants (54 atoms): 4 s on 4 vCPUs (AMD EPYC).", "Together these used 184 vCPU-hours."]}}